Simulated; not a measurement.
{"formula": "DyMoO4Br", "space_group": "P-1", "property": "refractive index and optical absorption", "method": {"name": "r²SCAN by independent particles, moved to HSE06's gap, without excitons, local fields, phonons or spin–orbit coupling", "program": "our DFT code"}, "notes": ["The 4f electrons of Dy are held in the core, so every transition from or to them is missing, and the real crystal can absorb light below these onsets.", "The onsets share the error of HSE06's gap. In our tests on 25 oxides of early transition metals to which it gave 2 to 4 eV, HSE06 missed the measured gap, mostly an edge of absorption, by 0.4 eV on average, and was usually too wide.", "Coordinates of k are in the reciprocal axes of the conventional cell.", "The remaining notes are on the crystal's structure and ground state.", "Dy is calculated as trivalent, with its 4f electrons held in the core, so their moment and levels are left out. Its PAW file is pslibrary's, regenerated with an added f projector that was set by agreement with VASP.", "The gap in r²SCAN is usually too narrow, but the 4f levels that are left out, above all Pr's and Tb's, can really lie inside a wide gap, and make the real one narrower still."], "caution": "The crystal's structure or ground state is in some doubt; see the notes after the results.", "values": {"refractive_index_at_long_wavelengths": 2.02, "electronic_permittivity": 4.09, "refractive_index_at_589_nm": 2.08, "refractive_index_at_589_nm_by_polarisation": {"at 9° from b": 2.0, "at 14° from a": 2.1, "nearly perpendicular to the ab plane": 2.14}, "birefringence_at_long_wavelengths": 0.129, "birefringence_at_589_nm": 0.143, "abbe_number": 24, "onset_of_direct_absorption_at_1_per_μm_eV": 3.92, "onset_above_band_gap_eV": 0.99, "onset_of_direct_absorption_at_10_per_μm_eV": 4.4, "direct_absorption_at_589_nm_per_μm": 0, "efficiency_of_an_ideal_solar_cell_0.5_μm_thick_by_direct_absorption_percent": 0.5}, "structure": {"cell": {"a": 6.895, "b": 7.209, "c": 10.859, "alpha": 103.78, "beta": 107.73, "gamma": 94.25}, "sites": [["Dy", "2i", 0.1171, 0.3406, 0.2334], ["Dy", "2i", 0.157, 0.1112, 0.7321], ["Mo", "2i", 0.2279, 0.8151, 0.1335], ["Mo", "2i", 0.2723, 0.5898, 0.6269], ["O", "2i", 0.0956, 0.0127, 0.1814], ["O", "2i", 0.134, 0.639, 0.1997], ["O", "2i", 0.1563, 0.7855, 0.702], ["O", "2i", 0.1611, 0.7326, 0.9589], ["O", "2i", 0.1679, 0.5065, 0.4503], ["O", "2i", 0.2246, 0.4043, 0.6983], ["O", "2i", 0.462, 0.3462, 0.3311], ["O", "2i", 0.5046, 0.1205, 0.7946], ["Br", "2i", 0.2391, 0.0005, 0.4799], ["Br", "2i", 0.3136, 0.284, 0.0195]], "relaxed_in": "r²SCAN", "starting_structure": "a calculated one from the Materials Project"}, "ground_state": {"method": "r²SCAN", "program": "our DFT code", "energy_above_hull_meV_per_atom": 0, "magnetic_order_without_4f_moments": "none"}, "notes_on_the_results": {"notes": ["Every transition is moved up by 0.75 eV, which makes the least direct gap 3.23 eV, as in HSE06. The band gap in HSE06 is 2.93 eV, and without phonons nothing is absorbed between the two.", "The transition across r²SCAN's least direct gap, at the zone-boundary point k = (0, 0.5, −0.5), is weak: its Kane energy 2|p|²/m is 0.02 eV, as a mean over polarisations. The first transition at that point whose mean Kane energy is 1 eV or more lies 2.51 eV higher.", "Direct absorption that is under 1 per μm, but can still matter in a thick piece, begins at the least direct gap of 3.23 eV.", "Some polarisation reaches 1 per μm at 3.86 eV, and at 3.99 eV all of them do, a spread of 0.13 eV. The first polarisation lies at 21° from c and the last at 57° from a, 82° apart.", "Up to 10 eV, the mean ε₂, smoothed, has peaks of 1.5 at 4.7 eV, 5.2 at 6.0 eV, 5.7 at 8.1 eV and 5.8 at 9.0 eV.", "Sunlight (AM1.5G) offers 2.3 mA/cm² above the band gap of 2.93 eV, of which a film 500 nm thick on a mirror, with no reflection at its front, absorbs 0.2 by direct transitions. With only the radiative loss of a perfect absorber with that gap, a film's efficiency would be 0.5%.", "The remaining notes are on the crystal's structure and ground state.", "Learned potentials relaxed some other structures of this formula and put them higher, and DFT didn't calculate them, so one may still be lower."], "on_the_method": {"known_error": "We have no test with 4f electrons held in the core, and in our tests on 54 other crystals with direct gaps over 1.2 eV, it missed the refractive index measured below the gap by 3% on average."}}, "run_times": {"this_property": ["Our DFT code, HSE06 single point with band energies (28 atoms, 24 k-points, bands at 4 k-points): 5.8 min on 32 vCPUs (AMD EPYC).", "Our DFT code, r²SCAN single point with independent-particle optics, 2 runs (28 atoms, 48 k-points): 33 s (1 k-point for the optics, 83 empty bands) and 9.6 min (138 empty bands) on 16 vCPUs (AMD EPYC).", "Together these used 5.8 vCPU-hours."]}}